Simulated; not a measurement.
{"formula": "CaBiInCl6", "space_group": "P-31c", "property": "Bader charges", "method": {"name": "r²SCAN+rVV10, with Bader's analysis of the density", "program": "our DFT code", "known_error": "In our tests on over 100 crystals, our DFT code's and VASP's mean charges of an element differed by 0.01 e in the median, and by about 0.3 e at most, in perchlorates, where our DFT code's match a calculation with all the electrons."}, "notes": ["A Bader charge is not an oxidation state: in a salt it's usually smaller, and in an alloy it also counts how the atoms share the space.", "Our own script averages the atoms' charges, and gives any maximum of the density on a bond between two like atoms of a non-metal or metalloid to those atoms.", "The values leave out spin–orbit coupling.", "The remaining notes are on the crystal's structure and ground state.", "Without spin–orbit coupling, the gap in r²SCAN+rVV10 of a compound of Pb, Bi or Po can be far wider than the real one, as it is in PbTe and Bi₂Te₃.", "With spin–orbit coupling a gap in r²SCAN+rVV10 is usually too narrow, so it needn't be nearer the real one than the gap without."], "structure": {"cell": {"a": 7.107, "c": 12.985}, "sites": [["Ca", "2c", "1/3", "2/3", 0.25], ["Bi", "2d", "2/3", "1/3", 0.25], ["In", "2b", 0, 0, 0], ["Cl", "12i", 0.0013, 0.3703, 0.6314]], "relaxed_in": "r²SCAN+rVV10", "starting_structure": "a calculated one from the Alexandria database"}, "values": {"mean_charges_e": {"Ca": 1.6, "Bi": 1.76, "In": 0.85, "Cl": -0.7}, "mean_basin_volumes_Å3": {"Ca": 13.2, "Bi": 20.4, "In": 31.4, "Cl": 35.3}}, "ground_state": {"method": "r²SCAN+rVV10", "program": "our DFT code", "energy_above_hull_meV_per_atom": 84, "magnetic_order": "none"}, "notes_on_the_results": {"notes": ["The basins leave out 3% of the cell, where the density is under 0.001 electrons per bohr³."]}, "run_times": {"this_property": ["Our DFT code, r²SCAN+rVV10 single point with Bader charges (18 atoms, 75 k-points): 7 s on 16 vCPUs (AMD EPYC)."]}}